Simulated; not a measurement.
{"formula": "Ti4Fe3Cu", "space_group": "P4/mmm", "property": "Bader charges", "method": {"name": "r²SCAN, with Bader's analysis of the density", "program": "our DFT code", "known_error": "In our tests on over 100 crystals, our DFT code's and VASP's mean charges of an element differed by 0.01 e in the median, and by about 0.3 e at most, in perchlorates, where our DFT code's match a calculation with all the electrons."}, "notes": ["A Bader charge is not an oxidation state: in a salt it's usually smaller, and in an alloy it also counts how the atoms share the space.", "Our own script averages the atoms' charges, and gives any maximum of the density on a bond between two like atoms of a non-metal or metalloid to those atoms.", "Electrons between the atoms, as in an electride, count as an atom's unless the density has a maximum there.", "The remaining notes are on the crystal's structure and ground state.", "r²SCAN puts the magnetic metals Cr, Fe and Co too low in energy beside many of their compounds, so one that has been made can seem unstable, most of all where that element is among its competing phases.", "r²SCAN can give a metal moments that are too large, or that the real one lacks, and can choose the wrong order."], "values": {"mean_charges_e": {"Ti": 1.24, "Fe": -1.28, "Cu": -1.12}, "mean_basin_volumes_Å3": {"Ti": 10.2, "Fe": 16.8, "Cu": 17.1}}, "structure": {"cell": {"a": 2.995, "c": 12.049}, "sites": [["Ti", "2g", 0, 0, 0.1221], ["Ti", "2g", 0, 0, 0.3657], ["Fe", "1c", 0.5, 0.5, 0], ["Fe", "2h", 0.5, 0.5, 0.2496], ["Cu", "1d", 0.5, 0.5, 0.5]], "relaxed_in": "r²SCAN", "starting_structure": "a calculated one from the Alexandria database"}, "ground_state": {"method": "r²SCAN", "program": "our DFT code", "energy_above_hull_meV_per_atom": 25, "magnetic_order": "ferrimagnetic"}, "run_times": {"this_property": ["Our DFT code, r²SCAN single point with Bader charges (8 atoms, 864 k-points, spin-polarised): 2.0 min on 4 vCPUs (AMD EPYC)."]}}